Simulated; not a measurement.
{"conductor": "TaSi2 (C40)", "space_group": "P6_222 (180)", "shape": "a free-standing wire along [0001]", "atoms_in_the_bare_cut's_repeat": "Ta3Si5", "nominal_diameter_nm_at_r²SCAN's_lattice": 0.47, "series": ["The wires of TaSi2 (C40) along [0001]"], "about": "The ballistic conductance counts the channels that are open along the current, with the atoms at rest. It's the most that this perfect periodic structure could pass, with ideal contacts, and isn't a resistivity: a real line conducts far less once it's longer than a mean free path, and roughness can scatter its surface's states most.", "method": "Plane-wave PAW DFT in VASP, in r²SCAN, PBEsol, RPBE and PBEsol+SOC, at 450 eV, with the datasets Si and Ta_pv, about 11 Å of vacuum and no dipole correction. The structure is r²SCAN's, and in PBEsol and RPBE it's scaled evenly to that method's own bulk volume, without being relaxed again. PBEsol+SOC adds spin–orbit coupling to PBEsol's converged potential, without further self-consistency. The self-consistent run, which gives the work function, has a Gaussian smearing of 0.06 eV, and k-points that span 60 Å or more. In its fixed potential we took the bands and their slopes at 40 k-points in r²SCAN, on a mesh that is 4 times as fine near the Fermi level. Our own script then continued each level linearly across its cell of that mesh, found the chemical potential at 300 K, and averaged the number of open channels over the electrons' energies. The bulk's values are calculated likewise, along the same direction. The nominal diameter and cross-section are those of a cylinder that holds the conductor's atoms at the bulk's mean volume for an atom. The excess energy is at 0 K, over as much of the bulk crystal as its atoms make, with the rest as Ta metal. That is a lower bound, as the conductor may form a richer compound before it can stand beside that element. 1 fΩ m² is 10⁻¹⁵ Ω m², and one quantum is 77.5 µS.", "structure_found_by": "Of the round cuts of about this diameter through the crystal, we took the one that breaks the fewest bonds for its girth and keeps near the formula, by a count of bonds and not by DFT. It keeps r²SCAN's bulk lattice along its axis, in the shortest repeat. PBEsol relaxed all its atoms, both as cut and from a shaken start with no symmetry. The shaken one ended no lower, to within 5 meV, so r²SCAN then relaxed the other. Longer repeats and other packings weren't searched, so it needn't be the lowest form, and a real wire might reconstruct or break up. r²SCAN's relaxation has 0.1 eV of smearing, and k-points that span 80 Å or more. With those it also tried a start with parallel moments and one with mixed signs. No moment of 0.1 μB stayed that lowers the cell by 3 meV, so the final runs start with no spin. r²SCAN was also searched again with its final run's settings, from parallel and mixed moments, and the lowest settled state is taken if it's over 3 meV lower, in that method alone and with no further relaxation. A gain of under 30 meV must also pass 3 meV on denser k-points. We also relaxed it once more from the start that gave r²SCAN's second state, but that didn't end clearly lower, so it isn't used.", "tests": "Our sums gave free electrons' exact conductance within 1% in one, two and three dimensions, but they can miscount at a node or a small gap, usually upwards, unless the mesh there is very fine. Several metals' bulk conductances are within about 1% of those that a second code, our DFT code, gave by another method, and CoSi's and CuAl2's within 3%. A finer mesh moved most tested bulks' by at most about 1%. In six wires, of Cu, Ru, Mo, NiAl, CoSi and NbAs, a cutoff of 600 eV, 5 Å more vacuum or denser k-points in the self-consistent run moved r²SCAN's conductance by at most 1.3%, its excess energy by 0.2% and its work function by 0.09 eV (2%). Two other settings matter more. ", "lab_check": "The conductance hasn't been checked against measurements. The work functions missed our check, on 24 clean faces of ten elements, in films of 1.5 nm or more, against Derry, Kern and Worth's recommended values (as arXiv:1902.07811 quotes them). On average r²SCAN's were 0.28 eV (5.9%) off, PBEsol's 0.20 eV (4.2%) and RPBE's 0.41 eV (8.7%), mostly too low, where our mark was 5%. Their changes between faces were 38 to 43% off, against a mark of 35%, though about 89% had the right sign.", "doubts": ["Some of these results are doubtful; see the notes after them."], "results": {"r²SCAN": {"ballistic_conductance_along": {"[0001]": {"in_quanta_of_2e2_over_h": 1.83, "per_area_of_the_cross_section_per_fOhm_m2": 0.804, "the_bulk's_per_fOhm_m2": 0.333, "over_the_bulk's": 2.41, "quanta_with_the_chemical_potential_shifted_by_eV": {"-0.2": 2.52, "-0.1": 2.85, "+0.1": 1.05, "+0.2": 0.998}, "conductivity_over_the_bulk's_if_all_states_had_one_lifetime": 1.56}}, "density_of_states_at_the_chemical_potential_per_eV_and_atom_of_the_conductor": 0.627, "the_bulk's_density_of_states": 0.301, "work_function_eV": 4.53, "excess_energy_eV_per_atom": 1.76, "excess_energy_per_nominal_surface_J_m2": 2.31, "another_state_of_the_spins": {"from": "larger starting moments", "the_cell's_energy_over_the_state_above_eV": -0.003, "moments_muB": {"least": 0.0, "most": 0.04, "sum": 0.11}, "check": "With k-points that span 150 Å, starting from larger moments lowered the cell by 1.17 meV at best, perhaps in another state. That is under 3 meV, so the relaxation's own state is kept.", "conductance_per_area_per_fOhm_m2": {"[0001]": 0.76}}}, "PBEsol": {"lengths_scaled_by": 0.9975, "ballistic_conductance_along": {"[0001]": {"in_quanta_of_2e2_over_h": 1.98, "per_area_of_the_cross_section_per_fOhm_m2": 0.877, "the_bulk's_per_fOhm_m2": 0.344, "over_the_bulk's": 2.55, "quanta_with_the_chemical_potential_shifted_by_eV": {"-0.2": 2.97, "-0.1": 2.94, "+0.1": 1.05, "+0.2": 0.979}, "conductivity_over_the_bulk's_if_all_states_had_one_lifetime": 1.57}}, "density_of_states_at_the_chemical_potential_per_eV_and_atom_of_the_conductor": 0.847, "the_bulk's_density_of_states": 0.326, "work_function_eV": 4.48, "excess_energy_eV_per_atom": 1.895, "excess_energy_per_nominal_surface_J_m2": 2.5}, "RPBE": {"lengths_scaled_by": 1.0097, "ballistic_conductance_along": {"[0001]": {"in_quanta_of_2e2_over_h": 1.91, "per_area_of_the_cross_section_per_fOhm_m2": 0.823, "the_bulk's_per_fOhm_m2": 0.333, "over_the_bulk's": 2.47, "quanta_with_the_chemical_potential_shifted_by_eV": {"-0.2": 2.92, "-0.1": 2.91, "+0.1": 1.05, "+0.2": 0.986}, "conductivity_over_the_bulk's_if_all_states_had_one_lifetime": 1.63}}, "density_of_states_at_the_chemical_potential_per_eV_and_atom_of_the_conductor": 0.745, "the_bulk's_density_of_states": 0.338, "work_function_eV": 4.37, "excess_energy_eV_per_atom": 1.549, "excess_energy_per_nominal_surface_J_m2": 2.0}, "PBEsol+SOC": {"lengths_scaled_by": 0.9975, "ballistic_conductance_along": {"[0001]": {"in_quanta_of_2e2_over_h": 1.92, "per_area_of_the_cross_section_per_fOhm_m2": 0.85, "the_bulk's_per_fOhm_m2": 0.337, "over_the_bulk's": 2.52, "quanta_with_the_chemical_potential_shifted_by_eV": {"-0.2": 2.74, "-0.1": 2.94, "+0.1": 1.04, "+0.2": 0.98}, "conductivity_over_the_bulk's_if_all_states_had_one_lifetime": 1.56}}, "density_of_states_at_the_chemical_potential_per_eV_and_atom_of_the_conductor": 0.858, "the_bulk's_density_of_states": 0.339}}, "agreement_on_the_conductance_per_area": {"[0001]": {"range_across_methods_as_percent_of_their_mean": 9, "it_is": "above the bulk's in every method"}}, "inside_the_wire": {"about": "In r²SCAN. The shares of the conductance along [0001] weigh each state by its projections on the atoms' spheres, which favour d orbitals.", "a_bond_joins_atoms_of_the_ideal_cut_within_A": 3.13, "percent_of_the_bulk's_bonds_lost": 57, "mean_change_in_a_bond's_length_percent": -2.2, "widest_distance_across_between_nuclei_A": 3.6, "percent_of_atoms_that_lost_a_bond": 100, "percent_of_the_conductance_on_those": 100}, "structure_in_r²SCAN": {"repeat_A": [[6.5561, 0.0, 0.0]], "currents'_directions": {"[0001]": [1.0, 0.0, 0.0]}, "atoms_A": [["Si", 5.463, 3.725, 5.502], ["Ta", 3.194, 2.802, 6.702], ["Si", 1.207, 2.92, 4.822], ["Ta", 1.177, 4.648, 6.702], ["Si", 3.164, 4.53, 4.822], ["Si", 0.902, 2.225, 7.562], ["Si", 3.468, 5.224, 7.562], ["Ta", 5.463, 3.725, 7.94]]}, "notes_on_the_results": {"doubts": ["In r²SCAN, RPBE and PBEsol+SOC the conductance changes by over half within 0.1 eV of the chemical potential, so a small error in the levels would move it much.", "In r²SCAN two starts ended in different states of the spins. "]}, "run_times": ["r²SCAN relaxation of a bulk crystal, in VASP, 4 runs (1 to 9 atoms): 11 to 241 s each on 16 vCPUs (AMD EPYC, Intel Xeon).", "r²SCAN bands of a bulk crystal, in VASP (9 atoms): 383 s on 32 vCPUs (Intel Xeon).", "PBEsol relaxation of a bulk crystal, in VASP, 4 runs (1 to 9 atoms): 5 to 92 s each on 16 vCPUs (AMD EPYC, Intel Xeon).", "PBEsol bands of a bulk crystal, in VASP (9 atoms): 187 s on 32 vCPUs (AMD EPYC).", "RPBE relaxation of a bulk crystal, in VASP, 4 runs (1 to 9 atoms): 8 to 143 s each on 16 vCPUs (AMD EPYC, Intel Xeon).", "RPBE bands of a bulk crystal, in VASP (9 atoms): 181 s on 32 vCPUs (AMD EPYC).", "PBEsol bands with spin–orbit coupling of a bulk crystal, in VASP (9 atoms): 596 s on 32 vCPUs (AMD EPYC).", "PBEsol relaxation of a wire, in VASP, 2 runs (8 atoms): 264 to 329 s each on 16 vCPUs (AMD EPYC).", "r²SCAN relaxation of a wire, in VASP (8 atoms): 750 s on 16 vCPUs (AMD EPYC).", "r²SCAN single point of a wire, in VASP, 7 runs (8 atoms): 62 to 990 s each on 16 vCPUs (AMD EPYC, Intel Xeon).", "r²SCAN bands of a wire, in VASP, 2 runs (8 atoms): 598 to 871 s each on 16 vCPUs (Intel Xeon).", "r²SCAN single point of a bulk crystal, in VASP, 2 runs (1 to 9 atoms): 65 to 120 s each on 16 vCPUs (AMD EPYC, Intel Xeon).", "PBEsol bands of a wire, in VASP (8 atoms): 277 s on 16 vCPUs (AMD EPYC).", "PBEsol single point of a bulk crystal, in VASP, 2 runs (1 to 9 atoms): 13 to 40 s each on 16 vCPUs (AMD EPYC).", "RPBE bands of a wire, in VASP (8 atoms): 361 s on 16 vCPUs (Intel Xeon).", "RPBE single point of a bulk crystal, in VASP, 2 runs (1 to 9 atoms): 8 to 50 s each on 16 vCPUs (AMD EPYC).", "PBEsol bands with spin–orbit coupling of a wire, in VASP (8 atoms): 974 s on 16 vCPUs (AMD EPYC).", "r²SCAN relaxation and then bands of a wire, in VASP (8 atoms): 989 s on 16 vCPUs (AMD EPYC)."]}